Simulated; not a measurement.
{"formula": "KPbScCl6", "space_group": "P-31c", "property": "band gap", "method": {"name": "HSE06, without phonons or spin–orbit coupling, but for the values that name the coupling", "program": "dft", "known_error": "In our tests on ten halides of Tl or Pb, HSE06 without spin–orbit coupling missed the measured gap by 0.3 eV on average, either way."}, "notes": ["HSE06's band edges were sought on its k-mesh, at points where the ground state's bands lie at or near their edges, and where its own levels pointed to a narrower gap. So a place that symmetry doesn't fix is usually taken from those bands, and is only rough.", "The change that spin–orbit coupling makes to the gap is from HSE06 made self-consistent with it.", "In our tests on five halides of Tl or Pb, HSE06's gap with the coupling was 0.4 to 1.0 eV narrower than the measured one.", "Coordinates of k are in the reciprocal axes of the conventional cell."], "values": {"band_gap_eV": 5.06, "gap_type": "direct", "valence_top_at": "near k = (0.38, −0.19, 0.05)", "conduction_bottom_at": "near k = (0.38, −0.19, 0.05)", "least_direct_gap_eV": 5.06, "band_gap_with_spin_orbit_eV": 4.64, "gap_type_with_spin_orbit": "indirect, but nearly direct", "least_direct_gap_with_spin_orbit_eV": 4.65}, "structure": {"cell": {"a": 7.09, "c": 12.414}, "sites": [["K", "2b", 0, 0, 0], ["Pb", "2c", "1/3", "2/3", 0.25], ["Sc", "2d", "2/3", "1/3", 0.25], ["Cl", "12i", 0.041, 0.3862, 0.6331]], "relaxed_in": "r²SCAN+rVV10", "starting_structure": "a calculated one from the Alexandria database"}, "ground_state": {"method": "r²SCAN+rVV10", "program": "dft", "energy_above_hull_meV_per_atom": 28, "band_gap_eV": 4.06, "band_gap_with_spin_orbit_eV": 3.88, "magnetic_order": "none"}, "notes_on_the_results": {"notes": ["The conduction bands are as low at a point near k = (0.17, 0.17, 0.33), to within 0.01 eV."]}, "run_times": {"this_property": ["HSE06 single point with band energies, 2 runs (18 atoms, 12 k-points): 24 s (bands at 1 k-point) and 64 s (bands at 4 k-points) on 16 vCPUs (Intel Xeon).", "HSE06+SOC single point with band energies (18 atoms, 12 k-points, bands at 1 k-point): 64 s on 32 vCPUs (Intel Xeon).", "Together these used 58 vCPU-minutes."]}}